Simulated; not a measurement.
{"formula": "Sr3Ga2HfO8", "space_group": "P-3m1", "property": "band gap", "method": {"name": "HSE06, without phonons or spin–orbit coupling, but for the values that name the coupling", "program": "dft", "known_error": "In our tests on crystals other than halides to which it gave 4 to 6 eV, HSE06 missed 14 measured band gaps by 0.4 eV on average, nearly always too narrow, and 28 edges of absorption by as much, either way."}, "notes": ["The change that spin–orbit coupling makes to the gap is from HSE06 made self-consistent with it."], "structure": {"cell": {"a": 5.688, "c": 7.153}, "sites": [["Sr", "1a", 0, 0, 0], ["Sr", "2d", "1/3", "2/3", 0.3548], ["Ga", "2d", "1/3", "2/3", 0.7958], ["Hf", "1b", 0, 0, 0.5], ["O", "2d", "1/3", "2/3", 0.0409], ["O", "6i", 0.1667, 0.8333, 0.6732]], "relaxed_in": "r²SCAN", "starting_structure": "a calculated one from the Alexandria database"}, "values": {"band_gap_eV": 5.13, "gap_type": "indirect", "valence_top_at": "K", "conduction_bottom_at": "Γ", "least_direct_gap_eV": 5.16, "least_direct_gap_at": "Γ", "band_gap_with_spin_orbit_eV": 5.13, "gap_type_with_spin_orbit": "indirect, but nearly direct", "least_direct_gap_with_spin_orbit_eV": 5.14}, "ground_state": {"method": "r²SCAN", "program": "dft", "energy_above_hull_meV_per_atom": 79, "band_gap_eV": 4.21, "band_gap_with_spin_orbit_eV": 4.21, "magnetic_order": "none"}, "run_times": {"this_property": ["HSE06 single point with band energies (14 atoms, 36 k-points, bands at 3 k-points): 19 s on 16 vCPUs (AMD EPYC).", "HSE06 single point (14 atoms, 18 k-points): 10 s on 16 vCPUs (AMD EPYC).", "HSE06+SOC single point (14 atoms, 18 k-points): 35 s on 16 vCPUs (AMD EPYC).", "Together these used 17 vCPU-minutes."]}}